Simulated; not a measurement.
{"formula": "CaY3Se4", "space_group": "I4/mmm", "property": "plasma frequency and Fermi velocity", "method": {"name": "r²SCAN", "program": "The DFT code and BoltzTraP2 26.3.1", "known_error": "In our tests on 28 metals, its plasma frequencies missed the measured ones by 13% in the median and were mostly too high, most of all in the magnets Fe and FeSn, at 1.7 and 2.6 times the measured."}, "notes": ["BoltzTraP2 interpolated the bands from 278 irreducible k-points. The sums over the Fermi surface are at 300 K, without spin–orbit coupling. The plasma frequency is Drude's, unscreened. All electrons are taken to have one mean free path λ, which isn't calculated. Correlations that make electrons heavier are left out."], "values": {"plasma_frequency_eV": 4.86, "rms_fermi_velocity_1e5_m_per_s": 7.6, "resistivity_times_mean_free_path_1e-16_ohm_m2": 16.9, "lowest_plasma_frequency_eV": 3.15, "highest_plasma_frequency_eV": 5.52, "resistivity_times_mean_free_path_along_best_axis_1e-16_ohm_m2": 13.4, "resistivity_times_mean_free_path_along_worst_axis_1e-16_ohm_m2": 35.4}, "structure": {"cell": {"a": 5.785, "c": 11.58}, "sites": [["Ca", "2a", 0, 0, 0], ["Y", "2b", 0, 0, 0.5], ["Y", "4d", 0, 0.5, 0.25], ["Se", "4c", 0, 0.5, 0], ["Se", "4e", 0, 0, 0.2488]], "relaxed_in": "r²SCAN", "starting_structure": "a calculated one from the Alexandria database"}, "ground_state": {"method": "r²SCAN", "program": "dft", "energy_above_hull_meV_per_atom": 14, "magnetic_order": "none"}, "notes_on_the_results": {"notes": ["The plasma frequency is 5.52 eV in the ab plane and 3.15 along c, with a root mean square of 4.86. On their own k-mesh, these sums have 0.38 states per eV and atom at the Fermi level.", "The resistivity times λ is 13.4 × 10⁻¹⁶ Ω m² in the ab plane and 35.4 along c, with a harmonic mean of 16.9."]}, "run_times": {"this_property": ["r²SCAN single point with band energies, 2 runs (8 atoms, 245 k-points): 20 s (bands at 46 k-points) and 22 s (bands at 105 k-points) on 4 vCPUs (AMD EPYC).", "r²SCAN single point with band energies, 3 runs (8 atoms, 245 k-points): from 15 s (bands at 278 k-points) to 16 s (bands at 320 k-points) on 16 vCPUs (AMD EPYC), summing to 47 s.", "BoltzTraP2, band interpolation and Boltzmann transport, 3 runs (8 atoms, 6 bands): from 7 s (278 irreducible k-points) to 8 s (105 irreducible k-points) on 4 vCPUs (AMD EPYC), summing to 23 s.", "Together these used 17 vCPU-minutes."]}}